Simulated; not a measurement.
{"formula": "Zn2SiO4", "space_group": "I-42d", "property": "point defect", "of": {"defect": "Al on Si's site"}, "method": {"name": "r²SCAN supercell at one k-point, searched from several starting structures in PBEsol, corrected for its size, and set against HSE06's band edges", "program": "VASP 6.6.1, with our DFT code for the band edges and the permittivity, and pydefect 0.10.1 for the correction", "known_error": "Twenty-four acceptors' levels were 0.26 eV from measured ones on average, and mostly too deep, and localised holes were up to 0.8 eV too deep; formation energies were 0.5 eV off for Schottky and Frenkel pairs, nearly all in halides, and a like calculation of neutral oxygen vacancies was 0.8 eV off."}, "notes": ["Charges from +1 to −1 were calculated, in a supercell of 56 atoms whose images lie 9.5 Å apart. There, at one mean-value k-point, away from Γ, VASP relaxed eight defect structures with PBEsol, and then, with r²SCAN, the best at each charge that the defect held. A relaxation stops, often at its first step in the second functional, once it is predicted to gain under 4 meV more in the first or 8 meV in the second, and that gain is counted. One that runs out of steps may have up to 50 meV left. The size correction (after Kumagai and Oba) uses a static permittivity of 8.8 to 9.0 by axis.", "The remaining notes are on the crystal's structure and ground state.", "The measured crystal that matches it was made under high pressure, and may be only metastable at normal pressure.", "A real form can lie above another if it is made at high pressure or temperature. DFT can also misrank two forms, as r²SCAN puts rutile above anatase, and hcp Co above bcc.", "The gap in r²SCAN is typically 20 to 30% too narrow, by our tests."], "caution": "Some of these results are doubtful; see the notes after them.", "structure": {"cell": {"a": 7.013, "c": 6.441}, "sites": [["Zn", "8d", 0.3438, 0.25, 0.125], ["Si", "4a", 0, 0, 0], ["O", "16e", 0.0151, 0.693, 0.3921]], "relaxed_in": "r²SCAN", "starting_structure": "a measured one from the Crystallography Open Database"}, "values": {"host_band_gap_eV": 4.74, "stable_charges": [0, -1], "further_charges_may_be_stable": true, "transition_levels": [{"charges": "0/-1", "above_valence_band_eV": 1.64, "below_conduction_band_eV": 3.09, "kind": "hole localised at the defect"}], "formation_energy_with_fermi_level_at_valence_band_top_eV": {"+1": 2.86, "0": 2.21, "-1": 3.85}, "formation_energy_with_fermi_level_in_mid_gap_eV": 1.48, "growth_for_these_energies": {"favours_the_defect": "most", "chemical_potentials_from_elements_at_0_K_eV": {"Al": -6.85, "Si": -6.99}, "in_equilibrium_with": ["O₂ gas at 1000 K and 1 bar", "solid ZnO from the Materials Project", "solid ZnAl₂O₄ from the Materials Project"]}, "unpaired_electrons": {"0": 1, "-1": 0}, "capture_of_a_carrier": {"charge_before": 0, "captures": "electron", "zero_phonon_line_eV": 3.09, "relaxation_energy_eV": 1.05, "mean_phonon_energy_meV": 59, "huang_rhys_factor": 17.7, "classical_barrier_to_nonradiative_capture_eV": 0.99, "emission_peak_if_radiative_eV": 2.04, "emission_width_at_300_K_eV": 0.65}}, "ground_state": {"method": "r²SCAN", "program": "our DFT code", "energy_above_hull_meV_per_atom": 16, "magnetic_order": "none"}, "notes_on_the_results": {"notes": ["Aligned by the mean electrostatic potential, HSE06's valence-band top lies 0.94 eV below r²SCAN's, and its conduction-band bottom 0.39 eV above r²SCAN's, whose gap is 3.41 eV with the supercell's settings. Unless it is said below, a deep level stays put while those edges move, so its depth changes by that edge's shift.", "At the level (0/−1) the hole is localised on a single O (one with 1 Al and 2 Zn neighbours). Its energy is taken from the orbital that it empties, in the distorted cell with that orbital filled, since r²SCAN would spread it out, and moves with the valence-band top from r²SCAN to HSE06. It isn't known whether the defect can turn positive, since no starting structure put a second hole into the first one's distortion.", "At a charge of −1, it has 4 O at 1.74 Å, where Si had 4 O at 1.64 Å. At a charge of 0 the defect has the localised hole. 73% of its orbital is on one O. The O's bond to Al, of 1.74 Å, lengthens by 0.10 Å, and its 2 bonds to Zn, of 1.90 Å, lengthen by 0.10 Å. Farther out, two O at 2.96 to 3.05 Å move most, by 0.15 to 0.20 Å.", "At a charge of +1 it or the atoms near it can rearrange, but the best such structure that was found misses being stable by 0.65 eV where it comes nearest: it has 4 O at 1.68 to 1.84 Å, where Si had 4 O at 1.64 Å, and lies 0.5 Å off the site, and one O atom has moved 1.1 Å off its site.", "At a charge of 0 the defect can capture an electron from the conduction-band bottom, which frees 3.09 eV. The atoms then move, by 2.1 amu^½ Å in mass-weighted distance, and give 1.05 eV to phonons, so the emission peaks at 2.04 eV. Of that relaxation, 0.43 eV is the correction for the cell's size, mostly for the ions' polarisation beyond it. The motion and its forces are only those within the cell. By the forces that set off that motion, the phonons' mean energy is 59 meV, and so the Huang–Rhys factor is 18. That makes the band 0.59 eV wide at half its height in the cold, and 0.65 eV at 300 K. The two states' parabolas cross 0.99 eV up, which is the classical barrier to capture without light. Any error in HSE06's gap passes into these energies. Stiff modes rule the phonons' mean energy, so the Huang–Rhys factor is a lower bound. In our tests in GaN, this method's emission peaks were 0.15 to 0.9 eV too low.", "By this method a hole also traps itself in the perfect crystal, by 0.47 eV, so no more than the rest of its depth binds it to the defect.", "O₂ is taken as no richer than at 1000 K and 1 bar, and all else is at 0 K. With the Fermi level less than 0.88 eV below the conduction-band bottom its energy is below zero, so it would form until it had pushed the Fermi level back.", "Only the nearest neighbours are listed, so longer bonds may be left out. HSE06 often makes so wide a gap too narrow, by a few tenths of an eV or, in the widest, by over 2 eV, so levels may lie further from one edge or both than is given, and one just inside the true gap may be missed. The edges' error also passes into the formation energies of charged states, and of those with a shallow or localised carrier.", "The remaining notes are on the crystal's structure and ground state.", "The crystal lies 16 meV per atom above another structure of this formula, a measured one (COD 9007627) in space group R-3."]}, "run_times": {"this_property": ["Our DFT code, r²SCAN single point (14 atoms, 4×4×4 k-mesh): 8 s on 4 vCPUs (AMD EPYC).", "Our DFT code, HSE06 single point with band energies (14 atoms, 32 k-points, bands at 1 k-point): 18 s on 16 vCPUs (AMD EPYC).", "Our DFT code, r²SCAN single point with band energies (14 atoms, 5×5×5 k-mesh, bands at 4 k-points): 11 s on 4 vCPUs (AMD EPYC).", "Our DFT code, r²SCAN DFPT Γ-point phonons, permittivity and Born charges with their ground state (14 atoms, 4×4×4 k-mesh, further k-points of its own for the field's response): 22 s on 16 vCPUs (AMD EPYC).", "pydefect, finite-size charge corrections, 12 runs: 2 to 4 s each on 4 vCPUs, summing to 31 s.", "Its runs, timed or not, include those on the perfect crystal, and any on an element, but not those behind its hull of competing phases."]}}